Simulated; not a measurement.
{"formula": "Mg4RuIrSi2", "space_group": "P-6m2", "property": "Bader charges", "method": {"name": "r²SCAN, with Bader's analysis of the density", "program": "our DFT code", "known_error": "In our tests on over 100 crystals, our DFT code's and VASP's mean charges of an element differed by 0.01 e in the median, and by about 0.3 e at most, in perchlorates, where our DFT code's match a calculation with all the electrons."}, "notes": ["Sites are numbered by element in the order of the structure's list, and are given only where an element's atoms differ by 0.05 e or more.", "A Bader charge is not an oxidation state: in a salt it's usually smaller, and in an alloy it also counts how the atoms share the space.", "Our own script averages the atoms' charges, and gives any maximum of the density on a bond between two like atoms of a non-metal or metalloid to those atoms.", "Electrons between the atoms, as in an electride, count as an atom's unless the density has a maximum there.", "The values leave out spin–orbit coupling."], "structure": {"cell": {"a": 4.144, "c": 9.018}, "sites": [["Mg", "2g", 0, 0, 0.3343], ["Mg", "2h", "1/3", "2/3", 0.1665], ["Ru", "1a", 0, 0, 0], ["Ir", "1d", "1/3", "2/3", 0.5], ["Si", "1e", "2/3", "1/3", 0], ["Si", "1f", "2/3", "1/3", 0.5]], "relaxed_in": "r²SCAN", "starting_structure": "a calculated one from the Open Quantum Materials Database"}, "values": {"mean_charges_e": {"Mg": 1.54, "Ru": -2.86, "Ir": -3.43, "Si": 0.06}, "charges_of_unlike_sites_e": {"Si1": -0.28, "Si2": 0.41}, "mean_basin_volumes_Å3": {"Mg": 6.4, "Ru": 34.7, "Ir": 36.9, "Si": 18.5}}, "ground_state": {"method": "r²SCAN", "program": "our DFT code", "energy_above_hull_meV_per_atom": 24, "magnetic_order": "none"}, "run_times": {"this_property": ["Our DFT code, r²SCAN single point with Bader charges (8 atoms, 864 k-points): 22 s on 4 vCPUs (AMD EPYC)."]}}